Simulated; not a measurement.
{"formula": "Ba8Rh2Au", "space_group": "C2/m", "property": "electric field gradients and quadrupole couplings", "method": {"name": "r²SCAN+rVV10", "program": "dft", "known_error": "In our tests on 74 crystals, 83 quadrupole couplings of various elements lay typically 10% from the measured ones, and within 25% four times in five, though small ones can be far off."}, "notes": ["The gradients are for atoms at rest. Vzz is the tensor's principal value of largest size. A coupling is the size of eQVzz/h, for the isotope's tabulated quadrupole moment Q (Stone, IAEA, INDC(NDS)-0833, 2021). A site's number counts its element's sites in the structure's order. The gradients are calculated with harder PAW data than usual, which can change the gradients at elements other than Au by about a tenth.", "Spin–orbit coupling is left out, which can move the gradients at and beside Au. In our tests it moved some heavy elements' by next to nothing, and Bi's in Bi₂Se₃ by over half."], "caution": "Some of these results are doubtful; see the notes after them.", "values": {"sites": {"Ba1": {"Vzz_1e21_V_per_m2": 3.79, "asymmetry": 0.28, "isotope": "137Ba", "quadrupole_coupling_size_MHz": 21.6, "highest_NQR_line_MHz": 11.0}, "Ba2": {"Vzz_1e21_V_per_m2": 2.08, "asymmetry": 0.57, "isotope": "137Ba", "quadrupole_coupling_size_MHz": 11.8, "highest_NQR_line_MHz": 6.23}, "Ba3": {"Vzz_1e21_V_per_m2": -4.38, "asymmetry": 0.33, "isotope": "137Ba", "quadrupole_coupling_size_MHz": 25.0, "highest_NQR_line_MHz": 12.7}, "Rh": {"Vzz_1e21_V_per_m2": 4.37, "asymmetry": 0.54}}}, "structure": {"cell": {"a": 15.014, "b": 9.073, "c": 7.647, "beta": 90.53}, "sites": [["Ba", "4i", 0.1347, 0, 0.6857], ["Ba", "4i", 0.3852, 0, 0.2904], ["Ba", "8j", 0.1412, 0.2414, 0.1693], ["Rh", "4i", 0.2628, 0, 0.0121], ["Au", "2a", 0, 0, 0]], "relaxed_in": "r²SCAN+rVV10", "starting_structure": "a calculated one from the Alexandria database"}, "ground_state": {"method": "r²SCAN+rVV10", "program": "dft", "energy_above_hull_meV_per_atom": 30, "magnetic_order": "none"}, "notes_on_the_results": {"notes": ["By Löwdin's projections, Au's d orbitals hold 9.69 electrons, and dxy + dx²−y² − (dxz + dyz)/2 − dz² is −0.01, with z along the axis of Vzz. These counts move charge from anions to cations, so they compare only between sites with like neighbours, and to about 0.03 electron. A positive imbalance makes Vzz more positive, but uneven p orbitals, which aren't counted, often outweigh it.", "At Ba1, Ba2, Ba3 and Rh, a coarser mesh of k-points may change the gradient by up to a quarter, or by 0.04 × 10²¹ V/m² where it is small."]}, "run_times": {"this_property": ["r²SCAN+rVV10 single point with electric field gradients, 2 runs (11 atoms, 800 eV cutoff): 85 s (192 k-points) and 1.9 min (360 k-points) on 16 vCPUs (AMD EPYC).", "r²SCAN+rVV10 single point (11 atoms, 192 k-points): 28 s on 16 vCPUs (AMD EPYC).", "Together these used 60 vCPU-minutes."]}}